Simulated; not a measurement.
{"material": "amorphous Si₅₁B₂₉Ba₂₀ oxynitride with 21% N", "nominal_atomic_percent": {"B": 11.61, "Ba": 8.01, "N": 12.59, "O": 47.37, "Si": 20.42}, "how_its_cells_were_made": "The learned potential PET-MAD-S 1.6 cooled 6 melts of about 100 atoms (starting temperature 4000 to 4500 K) at 110 to 120 K/ps, with its pressure corrected to DFT's, to 45% of their starting temperature, and then to 300 K in a few ps. VASP, in r²SCAN+rVV10 without spin, then relaxed each glass's atoms and volume at 0 K. Springs kept the hot anions from pairing. So fast a quench leaves more disorder than a real glass has, and the composition may really crystallise or unmix.", "caution": "Some of these results are doubtful; see the notes after them.", "cells": 6, "density": {"method": "The volume that VASP's r²SCAN+rVV10 gave after the learned potential's quench.", "known_error": "It was 4% from the measured density (root mean square) in 45 oxide glasses and dense films.", "g_per_cm3": 3.17}, "thermal_conductivity": {"method": "Calculated by the harmonic theory of Allen and Feldman, in r²SCAN+rVV10 without spin, by our plane-wave PAW DFT code. That relaxed each cell's atoms again at its volume, to 0.003 eV/Å, and found its force constants by perturbation theory, at 500 eV and Γ. They were interpolated to 4×4×4 wavevectors, with the long-ranged forces of the Born charges. A mode's diffusivity sums its couplings to the others by the heat flux, and we gave that sum's delta function a Gaussian's standard deviation of 1.5 to 1.6 meV, which is four spacings of the lower half of the modes. The modes have Bose–Einstein statistics, and the structure is frozen at every temperature. Anharmonicity, the long free paths of sound waves, any electrons' heat and a film's interfaces are left out.", "known_error": "It usually reads low, and it failed its check on films. For about 55 bulk oxide glasses at room temperature, it gave a median 0.8 of the measured value, and 0.65 to 1.1 for eight in ten. About a quarter of those were measured as diffusivities, which we multiplied by our own heat capacities. For 19 oxide and nitride films the median was 0.8 too, but that range was 0.5 to 1.6, and it predicted the changes between one laboratory's films no better than assuming none. In–Zn and In–Ga–Zn oxides read 0.45 to 0.75, and no oxide of Hf or Zr could be checked. Other temperatures are nearly unchecked, and the cold values can be much lower still, as Si₃N₄'s was at 100 K.", "numerical_tests": "In tests on three to fourteen oxide cells each, other k-points, a higher cutoff or HSE06 moved the value at 300 K by under 2%. Twice the atoms moved Al₂O₃'s by 2%, and SiO₂'s by −1 ± 8%. VASP's force constants, with our own sum, agreed within 3% in two cells.", "cautions": ["Some of these results are doubtful; see the notes after them."], "at_300_k_w_per_m_k": 0.61, "its_standard_error_over_the_cells": 0.02, "by_cell_at_300_k_w_per_m_k": {"1": 0.561, "2": 0.656, "3": 0.585, "4": 0.564, "5": 0.666, "6": 0.631}, "thermal_diffusivity_at_300_k_mm2_per_s": 0.349, "by_temperature_w_per_m_k": {"100 K": 0.316, "150 K": 0.425, "200 K": 0.505, "250 K": 0.564, "300 K": 0.61, "400 K": 0.674, "500 K": 0.715, "600 K": 0.742}, "notes_on_the_results": {"cautions": ["In cells 3 and 4, some interpolated modes away from Γ are imaginary, and are left out."]}}, "minimum_thermal_conductivity": {"method": "Cahill and Pohl's formula, for comparison, with the speeds of sound from Voigt's averages of VASP's r²SCAN+rVV10 elastic constants. For those a learned potential proposed how the ions follow a strain.", "known_error": "For about 75 oxides and nitrides, the value at 300 K was a median 1.0 times the measured one, and 0.7 to 1.6 for eight in ten. Such cells' Young's moduli average about a fifth under the measured ones, so the speeds are probably a tenth low.", "longitudinal_and_transverse_speeds_km_per_s": [4.61, 2.49], "at_300_k_w_per_m_k": 0.83, "at_high_temperature_w_per_m_k": 0.9}, "thermodynamics": {"method": "Our harmonic sums over the same r²SCAN+rVV10 modes of our DFT code, at constant volume.", "known_error": "They weren't checked against measurements. They leave out anharmonicity, expansion, the glass transition and the configurational entropy.", "heat_capacity_j_per_g_k": {"100 K": 0.228, "150 K": 0.329, "200 K": 0.415, "250 K": 0.489, "300 K": 0.551, "400 K": 0.647, "500 K": 0.713, "600 K": 0.759}, "vibrational_entropy_at_300_k_j_per_k_and_mole_of_atoms": 16.4, "zero_point_energy_mev_per_atom": 103.0}, "vibrations": {"method": "Our sums over the same harmonic r²SCAN+rVV10 modes and Allen–Feldman diffusivities of our DFT code, with the cells pooled. A participation ratio is 1 where all atoms share a mode's energy equally.", "known_error": "They weren't checked against measurements. In four cells of various glasses, VASP's wavenumbers agreed within about 5 cm⁻¹ (root mean square). So small a cell describes the lowest band poorly, and overstates a localised mode's participation ratio.", "columns": ["per cent of the modes", "their mean diffusivity in mm²/s", "per cent of the conductivity at 300 K", "their mean participation ratio at Γ", "per cent of the infrared intensity at Γ, by the Born charges of every cell"], "by_wavenumber_per_cm": {"0 to 100": [10.2, 0.521, 25.0, 0.15, 0.8], "100 to 200": [12.7, 0.407, 23.5, 0.37, 1.7], "200 to 300": [10.6, 0.371, 16.5, 0.39, 1.3], "300 to 400": [10.4, 0.349, 13.6, 0.41, 2.7], "400 to 500": [10.0, 0.303, 9.9, 0.4, 6.7], "500 to 600": [6.3, 0.196, 3.4, 0.3, 3.2], "600 to 700": [6.4, 0.203, 2.9, 0.25, 3.5], "700 to 800": [6.6, 0.193, 2.3, 0.24, 5.4], "800 to 900": [4.5, 0.122, 0.8, 0.18, 7.9], "900 to 1000": [5.6, 0.11, 0.6, 0.13, 14.8], "1000 to 1100": [6.7, 0.188, 1.0, 0.17, 18.9], "1100 to 1200": [3.9, 0.17, 0.4, 0.12, 9.5], "1200 to 1300": [2.3, 0.113, 0.1, 0.06, 6.4], "1300 to 1400": [1.4, 0.082, 0.0, 0.05, 5.5], "1400 to 1500": [1.5, 0.1, 0.0, 0.04, 6.3], "1500 to 1600": [0.4, 0.06, 0.0, 0.04, 1.3], "1600 to 1700": [0.1, 0.014, 0.0, 0.02, 0.2], "1800 to 1900": [0.1, 0.066, 0.0, 0.02, 0.9], "1900 to 2000": [0.5, 0.029, 0.0, 0.02, 2.8], "2000 to 2100": [0.1, 0.061, 0.0, null, 0.0]}}, "dielectric_response": {"method": "Perturbation theory in r²SCAN+rVV10 by our DFT code, on a shifted 2×2×2 mesh, with the ions' part from the harmonic modes at Γ. One soft mode can dominate that part in a cell, so these are medians over every cell.", "known_error": "These weren't themselves checked against measurements. In 356 oxide cells both constants were a median 2% above those of a method in VASP, whose static constant erred by about 25% against measured oxides. That one was 1.6 to 1.8 times too high for five of nine films with much La or Zr, and only 0.4 to 0.6 of the four highest measured constants, those of Nb₂O₅, SrTa₂O₆, LaLuO₃ and a bismuth borate.", "electronic_dielectric_constant": 2.73, "static_dielectric_constant": 8.16, "mean_born_charges_e": {"B": 2.04, "Ba": 2.63, "N": -2.05, "O": -1.77, "Si": 3.19}}, "notes_on_the_results": {"caution": ["In these cells, as last relaxed in r²SCAN+rVV10 by our DFT code, boron has only two neighbours within 2 Å at 11 of 69 sites. The learned potential's fast quench often leaves such atoms, which a real glass needn't have. In r²SCAN+rVV10, cells with them typically have a harmonic mode at 1,800 to 2,100 cm⁻¹, which cells without them lack."]}, "run_times": ["r²SCAN+rVV10 relaxation, perturbation theory with a field and Allen–Feldman sums in our DFT code, 6 runs (97 to 100 atoms): 416 to 507 s each on 16 vCPUs (AMD EPYC)."]}